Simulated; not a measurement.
{"formula": "Sr2Y2Cu2O7", "space_group": "Ima2", "property": "electric field gradients and quadrupole couplings", "method": {"name": "r²SCAN+U (U = 3 eV on Cu)", "program": "dft", "known_error": "In our tests on 74 crystals, none a known magnet or with a U, 83 quadrupole couplings lay typically 10% from the measured ones, but small ones can be far off, and in four salts with nearly degenerate d orbitals Fe's Mössbauer splittings were mostly 1.6 to 3 times too large."}, "notes": ["The gradients are for atoms at rest. Vzz is the tensor's principal value of largest size. A coupling is the size of eQVzz/h, for the isotope's tabulated quadrupole moment Q (Stone, IAEA, INDC(NDS)-0833, 2021). A site's number counts its element's sites in the structure's order.", "The gradients are those of the magnetic state, whose order, uneven filling of the orbitals or slight distortion can give a site a gradient or an asymmetry that the structure's symmetry forbids. Where it makes a site's atoms differ, the largest is given. An NQR line leaves out the hyperfine field of that order, which would split it.", "The remaining notes are on the crystal's structure and ground state.", "In our tests on ten oxides and oxychlorides of divalent Cu, the gap in r²SCAN with a U missed measured ones by 0.4 eV on average, and was from 1.0 too narrow to 0.4 too wide.", "r²SCAN+U can choose the wrong magnetic order, or give one to a crystal that really has none."], "caution": "Some of these results are doubtful; see the notes after them.", "values": {"sites": {"Sr": {"Vzz_1e21_V_per_m2": 1.51, "asymmetry": 0.86, "isotope": "87Sr", "quadrupole_coupling_size_MHz": 11.2, "highest_NQR_line_MHz": 1.74}, "Y1": {"Vzz_1e21_V_per_m2": -3.1, "asymmetry": 0.06}, "Y2": {"Vzz_1e21_V_per_m2": -23.3, "asymmetry": 0.16}, "Cu": {"Vzz_1e21_V_per_m2": -10.3, "asymmetry": 0.01, "Vzz_axis": "along a", "isotope": "63Cu", "quadrupole_coupling_size_MHz": 54.6, "highest_NQR_line_MHz": 27.3}, "O1": {"Vzz_1e21_V_per_m2": 1.65, "asymmetry": 1.0, "isotope": "17O", "quadrupole_coupling_size_MHz": 1.02, "highest_NQR_line_MHz": 0.27}, "O2": {"Vzz_1e21_V_per_m2": 8.77, "asymmetry": 0.29, "isotope": "17O", "quadrupole_coupling_size_MHz": 5.43, "highest_NQR_line_MHz": 1.6}, "O3": {"Vzz_1e21_V_per_m2": 8.88, "asymmetry": 0.3, "isotope": "17O", "quadrupole_coupling_size_MHz": 5.5, "highest_NQR_line_MHz": 1.62}, "O4": {"Vzz_1e21_V_per_m2": -2.58, "asymmetry": 0.31, "isotope": "17O", "quadrupole_coupling_size_MHz": 1.6, "highest_NQR_line_MHz": 0.47}}}, "structure": {"cell": {"a": 24.446, "b": 5.384, "c": 5.361}, "sites": [["Sr", "8c", 0.1406, 0.0076, 0], ["Y", "4a", 0, 0, 0.0065], ["Y", "4b", 0.25, 0.5376, 0.958], ["Cu", "8c", 0.0691, 0.4999, 0.0059], ["O", "4b", 0.25, 0.5595, 0.5412], ["O", "8c", 0.0582, 0.2503, 0.2566], ["O", "8c", 0.0604, 0.7508, 0.2553], ["O", "8c", 0.1643, 0.0241, 0.5191]], "relaxed_in": "r²SCAN+U (U = 3 eV on Cu)", "starting_structure": "a calculated one from the Alexandria database"}, "ground_state": {"method": "r²SCAN+U", "program": "dft", "energy_above_hull_meV_per_atom": 75, "magnetic_order": "antiferromagnetic"}, "notes_on_the_results": {"notes": ["Among the atoms of Cu, Vzz lies along 4 different directions.", "By Löwdin's projections, Cu's d orbitals hold 9.32 electrons, and dxy + dx²−y² − (dxz + dyz)/2 − dz² is −0.56, with z along the axis of Vzz. These counts move charge from anions to cations, so they compare only between sites with like neighbours, and to about 0.03 electron. A positive imbalance makes Vzz more positive, but uneven p orbitals, which aren't counted, often outweigh it.", "Where the asymmetry is near 1, Vzz's sign and axis say little.", "The remaining notes are on the crystal's structure and ground state.", "The electrons with a U may settle in several states, and this is the lowest that a search found in this cell."]}, "run_times": {"this_property": ["r²SCAN+U single point with electric field gradients (26 atoms, 100 k-points, spin-polarised): 2.7 min on 16 vCPUs (Intel Xeon).", "r²SCAN+U single point (26 atoms, 100 k-points, spin-polarised): 2.3 min on 16 vCPUs (Intel Xeon).", "Together these used 81 vCPU-minutes."]}}